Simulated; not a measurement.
{"formula": "La3Sc2Zn3", "space_group": "Immm", "property": "altermagnetism and spin splitting", "method": {"name": "r²SCAN", "program": "dft", "known_error": "Its classing of a given order agreed with a second analysis for all 137 antiferromagnets in our tests, so it is as sure as the calculated order and structure."}, "caution": "The crystal's structure or ground state is in some doubt; see the notes after the results.", "values": {"is_altermagnet": false, "largest_spin_moment_within_a_sphere_μB": 0.16}, "structure": {"cell": {"a": 3.612, "b": 5.338, "c": 21.46}, "sites": [["La", "2a", 0, 0, 0], ["La", "4j", 0.5, 0, 0.3777], ["Sc", "4i", 0, 0, 0.2343], ["Zn", "2c", 0.5, 0.5, 0], ["Zn", "4j", 0.5, 0, 0.1339]], "relaxed_in": "r²SCAN", "starting_structure": "a calculated one from the Alexandria database"}, "ground_state": {"method": "r²SCAN", "program": "dft", "energy_above_hull_meV_per_atom": 67, "magnetic_order": "antiferromagnetic", "kind_of_order_is_decided_in_this_method": false}, "notes_on_the_results": {"notes": ["In the calculated order, spins are opposed in half of the Sc–Sc pairs at 3.29 Å and in none at 3.61 Å. The real crystal's pattern can be another.", "It isn't an altermagnet, since a translation takes one spin's atoms to the other's, which makes the two spins' bands the same at every k-point. None of the orders that were searched is one.", "The remaining notes are on the crystal's structure and ground state.", "The magnetic order is undecided, since the lowest states are too close to rank with confidence. DFT often gives a metal weak moments that the real one lacks, so this one's may not be real."]}}